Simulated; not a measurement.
{"formula": "TbPt4In", "space_group": "F-43m", "property": "optical response and colour of a metal", "method": {"name": "r²SCAN", "program": "our DFT code", "known_error": "In our tests on 21 metals, its reflectance near 633 nm missed the measured one by 4 percentage points in the median, but by 19 to 28 in copper, TiN and AuAl₂, and in an earlier test by 38 in VN."}, "notes": ["The spectrum is that of independent particles, without local fields or spin–orbit coupling. The free electrons' damping isn't calculated, but taken as 0.1 eV. The transitions between bands are smeared by 0.1 eV, and their lifetimes, which would smooth peaks and dips, are left out.", "A reflectance is a flat surface's at normal incidence, and the colour is that of its mirror reflection in daylight. They and ε are means over polarisations. The film is free-standing and has that mean ε, and the sunlight is AM1.5G. The sphere is far smaller than the wavelength, and a value for a range is a mean over photon energy. The dip is the lowest clear local minimum from 390 to 750 nm, and its place is only rough.", "The 4f electrons of Tb are held in the core, so every transition from or to them is missing.", "The lowest plasmon is taken as the first energy at which ε₁ rises through zero with an ε₂ under 2, or under 5 if that zero is sharp. The strongest peak of energy loss can lie far higher. Over 8 eV ε₁ often grazes zero, so the plasmon can be many eV wide, and another zero could have counted. Its energy hasn't been tested against measurement.", "The remaining notes are on the crystal's structure and ground state.", "Tb is calculated as trivalent, with its 4f electrons held in the core, so their moment and levels are left out. Its PAW file is pslibrary's, regenerated with an added f projector that was set by agreement with VASP.", "The ground state's values with spin–orbit coupling are our DFT code's without it, plus the changes that VASP finds in r²SCAN, since our DFT code can't add it with our PAW files that hold 4f electrons in the core."], "values": {"unscreened_plasma_energy_of_free_electrons_eV": 3.68, "lowest_plasmon_eV": 13.08, "interband_onset_eV": null, "reflectance_percent": {"450 nm": 55, "550 nm": 60, "633 nm": 55, "650 nm": 54}, "permittivity_at_633_nm": {"ε1": 7.9, "ε2": 27}, "dip_in_reflectance": {"wavelength_nm": 700, "reflectance_percent": 53}, "interband_ε2": {"0.5 eV": 82, "0.75 eV": 37, "1 eV": 29, "1.25 eV": 27, "1.5 eV": 29, "2 eV": 27, "3 eV": 14, "5 eV": 7.3}, "colour_CIELAB": {"L*": 81, "a*": -6, "b*": 3, "C*": 6}, "sunlight_absorbed_by_an_opaque_piece_percent": 42, "daylight_through_a_10_nm_film_percent": 15, "absorption_of_a_small_sphere_in_water_um2_per_um3": {"400 to 700 nm": 13, "700 to 1350 nm": 4.6}, "mean_interband_ε2_from_800_to_2500_nm": 38}, "structure": {"cell": {"a": 7.589}, "sites": [["Tb", "4a", 0, 0, 0], ["Pt", "16e", 0.6246, 0.6246, 0.6246], ["In", "4c", 0.25, 0.25, 0.25]], "relaxed_in": "r²SCAN", "starting_structure": "a calculated one from the Materials Project"}, "ground_state": {"method": "r²SCAN", "program": "our DFT code", "energy_above_hull_meV_per_atom": 45, "magnetic_order_without_4f_moments": "none"}, "notes_on_the_results": {"notes": ["The mean ε₁ first rises through zero at 0.40 eV, but with an ε₂ of 79 that is too damped to count as a plasmon. The lowest zero that is sharp, or has little loss, is the plasmon at 13.08 eV.", "Up to 8 eV, the mean ε₂ of the transitions between bands has local peaks of 86 at 0.5 eV and 31 at 2.2 eV. It is already over 1 at 0.3 eV, the lowest energy that is looked at, so no onset is given. A clear window, in which it stays under 1 just above the plasmon, is looked for only where the plasmon lies under 5 eV.", "Between 0.5 and 5 eV, a small sphere of it in water absorbs with its most prominent peak at 3.68 eV, where its cross-section for each volume is 37 μm² per μm³ and ε is −1.3 + 10i. By 5 eV that cross-section has risen further, to 72. The sphere's plasmon needs ε₁ near −3.5 and a small ε₂."]}, "run_times": {"this_property": ["Our DFT code, r²SCAN single point with independent-particle optics (6 atoms, 8×8×8 k-mesh, 58 empty bands): 3.0 min on 4 vCPUs (AMD EPYC)."]}}